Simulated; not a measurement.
{"formula": "MnNiRuGe", "space_group": "F-43m", "property": "Mössbauer parameters", "of": {"nucleus": "99Ru"}, "method": {"name": "r²SCAN", "program": "dft", "known_error": "In our tests its isomer shifts missed 11 measured ones by 0.06 mm/s on average, of a range of 1.9."}, "notes": ["The parameters are for atoms at rest. Velocities are for the γ ray of 89.4 keV.", "The hyperfine field rests on the calculated magnetic order, leaves out its orbital and dipolar parts, which can be as large, and isn't given as a value. In our tests on two oxides, with parallel spins, it was 0.9 and 2.9 times the measured one.", "The isomer shift is against Ru metal, from the density at the nucleus by a straight line that is fitted to the measured shifts of 11 sites. Four of those are complex ions, which we calculated in salts of our own choice.", "The remaining notes are on the crystal's structure and ground state.", "r²SCAN can give a metal moments that are too large, or that the real one lacks, and can choose the wrong order."], "structure": {"cell": {"a": 5.91}, "sites": [["Mn", "4a", 0, 0, 0], ["Ni", "4c", 0.25, 0.25, 0.25], ["Ru", "4d", 0.75, 0.75, 0.75], ["Ge", "4b", 0.5, 0.5, 0.5]], "relaxed_in": "r²SCAN", "starting_structure": "a calculated one from the Open Quantum Materials Database"}, "values": {"sites": {"Ru": {"isomer_shift_mm_per_s": -0.42, "quadrupole_coupling_mm_per_s": 0, "contact_hyperfine_field_T": null}}}, "ground_state": {"method": "r²SCAN", "program": "dft", "energy_above_hull_meV_per_atom": 44, "magnetic_order": "ferromagnetic"}, "notes_on_the_results": {"notes": ["At Ru the calculation gives a contact hyperfine field of −5.0 T, counted as positive along the crystal's net spin moment.", "By Löwdin's projections, Ru's d orbitals hold 7.65 electrons. These counts move charge from anions to cations, so they compare only between sites with like neighbours, and to about 0.03 electron."]}, "run_times": {"this_property": ["r²SCAN single point with electric field gradients (4 atoms, 27×27×27 k-mesh, spin-polarised): 1.9 min on 16 vCPUs (Intel Xeon).", "r²SCAN single point with electric field gradients (4 atoms, 20×20×20 k-mesh, spin-polarised): 66 s on 4 vCPUs (Intel Xeon).", "r²SCAN single point (4 atoms, 16×16×16 k-mesh, spin-polarised): 2.0 min on 4 vCPUs (Intel Xeon).", "Together these used 42 vCPU-minutes."]}}